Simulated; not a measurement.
{"formula": "Y5NiRu4", "space_group": "P4/mmm", "property": "electric field gradients and quadrupole couplings", "method": {"name": "r²SCAN", "program": "our DFT code", "known_error": "In our tests on 74 crystals, 83 quadrupole couplings of various elements lay typically 10% from the measured ones, and within 25% four times in five, though small ones can be far off."}, "notes": ["The gradients are for atoms at rest. Vzz is the tensor's principal value of largest size. A coupling is the size of eQVzz/h, for the isotope's tabulated quadrupole moment Q (Stone, IAEA, INDC(NDS)-0833, 2021). A site's number counts its element's sites in the structure's order.", "The gradient at Ni is less sure than the known error says. In our repeats of gradients over 0.3 × 10²¹ V/m² that passed our other checks, our DFT code's and VASP's sizes differed by over a quarter at 17 of 48 sites of Ni and 12 of 44 of Ir, against 4% of all others."], "caution": "Some of these results are doubtful; see the notes after them.", "structure": {"cell": {"a": 3.398, "c": 16.836}, "sites": [["Y", "1a", 0, 0, 0], ["Y", "2g", 0, 0, 0.2008], ["Y", "2g", 0, 0, 0.4001], ["Ni", "1d", 0.5, 0.5, 0.5], ["Ru", "2h", 0.5, 0.5, 0.1008], ["Ru", "2h", 0.5, 0.5, 0.3045]], "relaxed_in": "r²SCAN", "starting_structure": "a calculated one from the Alexandria database"}, "values": {"sites": {"Y1": {"Vzz_1e21_V_per_m2": 0.39, "asymmetry": 0.0}, "Y2": {"Vzz_1e21_V_per_m2": null}, "Y3": {"Vzz_1e21_V_per_m2": 2.86, "asymmetry": 0.0}, "Ni": {"Vzz_1e21_V_per_m2": -1.16, "asymmetry": 0.0, "Vzz_axis": "along c", "isotope": "61Ni", "quadrupole_coupling_size_MHz": 4.56, "highest_NQR_line_MHz": 2.28}, "Ru1": {"Vzz_1e21_V_per_m2": null}, "Ru2": {"Vzz_1e21_V_per_m2": 1.46, "asymmetry": 0.0, "isotope": "101Ru", "quadrupole_coupling_size_MHz": 16.2, "highest_NQR_line_MHz": 4.86}}}, "ground_state": {"method": "r²SCAN", "program": "our DFT code", "energy_above_hull_meV_per_atom": 18, "magnetic_order": "none"}, "notes_on_the_results": {"notes": ["In 10²¹ V/m², Vzz comes out as −0.25 (asymmetry 0.00) at Y2 and −0.2 (asymmetry 0.00) at Ru1. That isn't given as a value, since it changes much with the k-points.", "At Ni, a coarser mesh of k-points changes the gradient by 6%.", "By Löwdin's projections, Ni's d orbitals hold 8.91 electrons, and dxy + dx²−y² − (dxz + dyz)/2 − dz² is +0.05, with z along the axis of Vzz. These counts move charge from anions to cations, so they compare only between sites with like neighbours, and to about 0.03 electron. A positive imbalance makes Vzz more positive, but uneven p orbitals, which aren't counted, often outweigh it.", "At Y1, Y3 and Ru2, a coarser mesh of k-points may change the gradient by up to a quarter, or by 0.04 × 10²¹ V/m² where it is small."]}, "run_times": {"this_property": ["Our DFT code, r²SCAN single point with electric field gradients, 2 runs (10 atoms): 12 s (1,014 k-points) and 21 s (2,028 k-points) on 16 vCPUs (AMD EPYC).", "Our DFT code, r²SCAN single point (10 atoms, 484 k-points): 30 s on 4 vCPUs (AMD EPYC).", "Together these used 11 vCPU-minutes."]}}